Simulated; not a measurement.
{"material": "amorphous B₀.₈Dy₀.₂O₁.₅ on 4H-SiC", "family": "amorphous insulators on GaN and silicon carbide", "design": {"channel": "4H-SiC", "host": "B", "guest": "Dy", "share": 0.2, "nitrogen": 0}, "what": "one cell of amorphous B₀.₈Dy₀.₂O₁.₅", "formula": "Dy10B40O75", "method": "Quenched from the melt with the learned potential PET-MAD, which also gave the vibrations, and relaxed with its cell in r²SCAN (our DFT code). The gap with vibrations is from one snapshot, so its difference from the gap at rest is noisy. A gap is at Γ. It passes over one filled level for every 20 anions, and up to as many empty ones that are spread over fewer than ten atoms. The optical permittivity is from r²SCAN in VASP.", "check_against_measurements": {"summary": "Barriers for holes were compared with 18 photoemission values from three groups, mostly of simple oxides on GaN. A change of insulator within one group's values was 0.63 eV off, against 1.03 eV for predicting no change, but among the metal oxides alone it was hardly better than predicting no change. Barriers for electrons failed the same check (1.6 eV off, no better than no change), and oxynitrides, the interface's own dipole and the other properties are unchecked.", "properties": {"barrier for holes": {"bar": "missed, with an error in a change of 0.63 eV, where 0.5 was allowed and predicting no change gives 1.03", "least_change_taken_as_resolved": "0.65 eV"}}, "failed": {"barrier for electrons": "an error in a change of 1.63 eV, against a bar of 0.50 and 1.60 for predicting no change"}}, "known_limit": "Against 12 measured cases on GaN and SiC, ten of this method's conduction edges were within about 0.8 eV, as often high as low. MgO's was about 3 eV too low, and that of an oxide of Al and Ti 1.5 eV too high. So a change in the barrier for electrons between insulators was no better than predicting none. Where our DFT code holds a lanthanide's 4f shell in the core, it uses pslibrary's PAW files with an added f projector. That projector was set by agreement with VASP, so a repeat in VASP isn't wholly independent.", "caveats": ["The learned potential treated Dy as Y. DFT has Dy with its 4f shell in the core, so the edges leave out any 4f levels.", "By our own rule, a cell is partly crystallised if its cations' strongest Bragg peak is over half a perfect crystal's. Glassy ones have 0.15 to 0.4 of it, and some lie between.", "The hybrid's gaps of these glasses can miss those of real films by about 2 eV either way. Silica's is 9.9 eV against a measured 8.9 (Afanas'ev and Stesmans, 2000), and MgO's barriers on GaN are 2.3 eV for holes and 0.1 for electrons, against a measured 1.2 and 2.8 (Supardan and colleagues, 2019)."], "quench_ps": 15.0, "partly_crystallised": false, "density_g_cm3": 3.149, "optical_permittivity_zz": 2.408, "gap_ev": {"r2scan": 5.365, "hse06": 6.444, "dielectric_dependent_pbe0": 8.802, "dielectric_dependent_pbe0_with_vibrations": 8.465}, "cations": {"B": {"anions_around": 3.05, "median_bond_angstrom": 1.374}, "Dy": {"anions_around": 6.8, "median_bond_angstrom": 2.317}}, "largest_force_left_ev_angstrom": 0.034, "structure_from_learned_potential": {"lattice_angstrom": [[12.002, 0.0, 0.0], [0.0, 12.002, 0.0], [0.0, 0.0, 12.002]], "sites_fractional": [["O", 0.7715, 0.1219, 0.7], ["O", 0.0177, 0.3459, 0.7585], ["O", 0.9543, 0.1191, 0.3259], ["O", 0.2406, 0.4986, 0.5698], ["B", 0.7792, 0.2515, 0.9255], ["Dy", 0.1174, 0.1995, 0.0245], ["B", 0.366, 0.0263, 0.4059], ["B", 0.8739, 0.7409, 0.2206], ["O", 0.5757, 0.1932, 0.106], ["O", 0.3879, 0.7872, 0.5129], ["B", 0.6577, 0.8258, 0.9154], ["Dy", 0.3906, 0.775, 0.007], ["Dy", 0.8893, 0.0085, 0.1871], ["O", 0.0036, 0.2878, 0.5048], ["O", 0.1067, 0.4493, 0.3876], ["O", 0.0934, 0.3553, 0.9352], ["O", 0.0005, 0.5733, 0.7313], ["B", 0.5292, 0.9337, 0.797], ["B", 0.7884, 0.9259, 0.4982], ["B", 0.596, 0.646, 0.6991], ["O", 0.4364, 0.6121, 0.9342], ["B", 0.8774, 0.3215, 0.1108], ["B", 0.8503, 0.8696, 0.8756], ["B", 0.0004, 0.9617, 0.9819], ["O", 0.2522, 0.8383, 0.8644], ["B", 0.2909, 0.1199, 0.8176], ["B", 0.363, 0.5338, 0.9846], ["B", 0.7271, 0.5622, 0.8299], ["O", 0.976, 0.5585, 0.0213], ["O", 0.8697, 0.8906, 0.5757], ["O", 0.3731, 0.9445, 0.324], ["O", 0.7014, 0.9976, 0.5527], ["O", 0.4599, 0.8501, 0.1778], ["B", 0.1094, 0.3553, 0.8236], ["O", 0.9331, 0.4309, 0.3122], ["Dy", 0.4484, 0.1498, 0.628], ["O", 0.8905, 0.8784, 0.7711], ["O", 0.4389, 0.4167, 0.2653], ["B", 0.5122, 0.1531, 0.1908], ["Dy", 0.5888, 0.5875, 0.0208], ["O", 0.7025, 0.1798, 0.9601], ["O", 0.3555, 0.2629, 0.5049], ["O", 0.5186, 0.9841, 0.6985], ["B", 0.2594, 0.2621, 0.2182], ["B", 0.0025, 0.6031, 0.1192], ["B", 0.3411, 0.7307, 0.4393], ["B", 0.2985, 0.4388, 0.8043], ["O", 0.204, 0.3857, 0.7641], ["B", 0.5117, 0.3325, 0.2938], ["O", 0.769, 0.7962, 0.9099], ["O", 0.6287, 0.915, 0.848], ["O", 0.7716, 0.7396, 0.2785], ["O", 0.2935, 0.0101, 0.765], ["O", 0.4327, 0.8947, 0.8524], ["O", 0.3224, 0.3102, 0.139], ["O", 0.2902, 0.1104, 0.3875], ["O", 0.588, 0.551, 0.6343], ["O", 0.4746, 0.0457, 0.1835], ["B", 0.6991, 0.1005, 0.6101], ["O", 0.5858, 0.7968, 0.3206], ["B", 0.3431, 0.4925, 0.615], ["B", 0.434, 0.951, 0.2303], ["B", 0.8999, 0.6181, 0.7126], ["O", 0.3721, 0.4755, 0.7222], ["O", 0.9711, 0.2757, 0.1476], ["O", 0.4854, 0.221, 0.2786], ["O", 0.9582, 0.5341, 0.4881], ["B", 0.3081, 0.2197, 0.4167], ["O", 0.6186, 0.1751, 0.5897], ["O", 0.9182, 0.8376, 0.1902], ["O", 0.6092, 0.3585, 0.3444], ["O", 0.7392, 0.5138, 0.9307], ["O", 0.8515, 0.3082, 0.9971], ["O", 0.8047, 0.3885, 0.1699], ["B", 0.5387, 0.5294, 0.5368], ["O", 0.3103, 0.4557, 0.9125], ["O", 0.8703, 0.7141, 0.6626], ["O", 0.858, 0.1521, 0.4971], ["B", 0.1886, 0.875, 0.96], ["B", 0.6493, 0.4636, 0.369], ["O", 0.6343, 0.6226, 0.8074], ["O", 0.2743, 0.6086, 0.0406], ["B", 0.2145, 0.5691, 0.1291], ["O", 0.7478, 0.4971, 0.3257], ["O", 0.2617, 0.2949, 0.3343], ["O", 0.2684, 0.4908, 0.1965], ["O", 0.0799, 0.897, 0.9362], ["Dy", 0.2888, 0.4837, 0.3863], ["B", 0.9967, 0.4849, 0.3991], ["B", 0.3226, 0.9176, 0.8202], ["O", 0.5723, 0.7472, 0.6654], ["B", 0.8872, 0.0847, 0.4107], ["B", 0.3687, 0.4222, 0.1605], ["B", 0.8753, 0.8281, 0.6686], ["B", 0.8028, 0.2295, 0.7146], ["O", 0.7177, 0.8323, 0.4529], ["O", 0.4318, 0.0207, 0.4945], ["O", 0.8905, 0.9402, 0.9574], ["Dy", 0.5498, 0.8783, 0.5468], ["B", 0.5295, 0.7658, 0.2239], ["O", 0.2441, 0.8755, 0.055], ["O", 0.2184, 0.1316, 0.902], ["B", 0.9071, 0.2447, 0.5431], ["O", 0.1113, 0.6039, 0.1607], ["O", 0.4282, 0.4723, 0.0717], ["O", 0.8133, 0.5477, 0.7545], ["O", 0.2977, 0.6669, 0.3681], ["O", 0.426, 0.5057, 0.5307], ["B", 0.8279, 0.4415, 0.2688], ["Dy", 0.0652, 0.4461, 0.609], ["O", 0.7976, 0.2837, 0.8172], ["O", 0.8506, 0.2922, 0.6312], ["O", 0.5315, 0.6691, 0.1726], ["B", 0.6995, 0.7879, 0.3487], ["O", 0.3597, 0.1961, 0.7754], ["O", 0.8388, 0.9824, 0.3999], ["B", 0.675, 0.1483, 0.0693], ["Dy", 0.0511, 0.2753, 0.3183], ["Dy", 0.925, 0.4565, 0.8875], ["O", 0.7403, 0.0856, 0.1324], ["O", 0.5954, 0.5342, 0.4387], ["O", 0.1743, 0.1937, 0.1971], ["O", 0.587, 0.7713, 0.9826], ["O", 0.0166, 0.047, 0.0555], ["O", 0.9178, 0.639, 0.1921]]}, "structure_after_r2scan": {"lattice_angstrom": [[12.45, 0.262, 0.153], [0.262, 11.584, 0.01], [0.153, 0.01, 11.919]], "sites_fractional": [["O", 0.7575, 0.1364, 0.6973], ["O", 0.0288, 0.3372, 0.7668], ["O", 0.9736, 0.1037, 0.3347], ["O", 0.2342, 0.5051, 0.571], ["B", 0.7887, 0.2538, 0.9323], ["Dy", 0.1144, 0.1873, 0.017], ["B", 0.3695, 0.0224, 0.4109], ["B", 0.8754, 0.7366, 0.2278], ["O", 0.5781, 0.1818, 0.1108], ["O", 0.422, 0.7705, 0.5042], ["B", 0.6406, 0.8337, 0.9216], ["Dy", 0.3867, 0.7883, 0.0063], ["Dy", 0.8998, 0.0159, 0.187], ["O", 0.0232, 0.2768, 0.5116], ["O", 0.1047, 0.4478, 0.388], ["O", 0.093, 0.3584, 0.9453], ["O", 0.9835, 0.5697, 0.7337], ["B", 0.5205, 0.9493, 0.8014], ["B", 0.7837, 0.9317, 0.4965], ["B", 0.5886, 0.6442, 0.7057], ["O", 0.4289, 0.6214, 0.9322], ["B", 0.8827, 0.3056, 0.1207], ["B", 0.8351, 0.8631, 0.8796], ["B", 0.9936, 0.9471, 0.9665], ["O", 0.2336, 0.8903, 0.8056], ["B", 0.3021, 0.1603, 0.8052], ["B", 0.359, 0.5444, 0.9869], ["B", 0.7215, 0.5448, 0.8303], ["O", 0.9733, 0.5612, 0.0226], ["O", 0.8567, 0.8903, 0.5773], ["O", 0.3786, 0.9369, 0.3292], ["O", 0.6979, 0.012, 0.5471], ["O", 0.4592, 0.8251, 0.1844], ["B", 0.1126, 0.3593, 0.8327], ["O", 0.9346, 0.418, 0.3242], ["Dy", 0.4464, 0.1664, 0.6248], ["O", 0.8717, 0.8701, 0.7725], ["O", 0.4322, 0.4129, 0.2657], ["B", 0.5186, 0.1377, 0.1959], ["Dy", 0.58, 0.5774, 0.012], ["O", 0.7038, 0.1961, 0.9661], ["O", 0.3495, 0.2756, 0.4926], ["O", 0.5257, 0.999, 0.7002], ["B", 0.2627, 0.2573, 0.2062], ["B", 0.0037, 0.6006, 0.1212], ["B", 0.3636, 0.7231, 0.4355], ["B", 0.2897, 0.4548, 0.8098], ["O", 0.1968, 0.4065, 0.7723], ["B", 0.5059, 0.3256, 0.2908], ["O", 0.7482, 0.8016, 0.9144], ["O", 0.6081, 0.934, 0.8665], ["O", 0.7782, 0.7313, 0.2878], ["O", 0.3199, 0.0553, 0.7352], ["O", 0.4182, 0.9129, 0.8436], ["O", 0.3301, 0.3057, 0.1331], ["O", 0.2882, 0.1053, 0.3955], ["O", 0.5698, 0.5565, 0.6324], ["O", 0.494, 0.0233, 0.1901], ["B", 0.69, 0.1163, 0.6074], ["O", 0.5952, 0.7974, 0.3153], ["B", 0.3325, 0.5044, 0.6167], ["B", 0.4443, 0.933, 0.2383], ["B", 0.883, 0.6079, 0.7096], ["O", 0.3574, 0.4969, 0.7261], ["O", 0.9734, 0.2524, 0.1558], ["O", 0.4813, 0.2095, 0.2805], ["O", 0.9573, 0.5294, 0.4973], ["B", 0.3045, 0.2202, 0.4108], ["O", 0.6105, 0.1943, 0.5864], ["O", 0.9115, 0.8376, 0.1932], ["O", 0.6039, 0.3493, 0.3297], ["O", 0.7373, 0.5008, 0.934], ["O", 0.863, 0.2985, 0.0049], ["O", 0.8116, 0.3733, 0.185], ["B", 0.5244, 0.5306, 0.5358], ["O", 0.3014, 0.4693, 0.9191], ["O", 0.8478, 0.7057, 0.6592], ["O", 0.8939, 0.1296, 0.5184], ["B", 0.1807, 0.89, 0.9111], ["B", 0.644, 0.4491, 0.3712], ["O", 0.6258, 0.6014, 0.8101], ["O", 0.2775, 0.6268, 0.0506], ["B", 0.2144, 0.5752, 0.1306], ["O", 0.7491, 0.4721, 0.351], ["O", 0.2569, 0.2899, 0.3239], ["O", 0.2666, 0.4906, 0.196], ["O", 0.0702, 0.8881, 0.9053], ["Dy", 0.2832, 0.478, 0.3888], ["B", 0.9961, 0.4793, 0.4062], ["B", 0.3223, 0.9527, 0.7924], ["O", 0.577, 0.7557, 0.6851], ["B", 0.9062, 0.0711, 0.4201], ["B", 0.3672, 0.4213, 0.159], ["B", 0.8577, 0.8225, 0.6684], ["B", 0.8104, 0.2327, 0.7167], ["O", 0.7138, 0.8385, 0.4522], ["O", 0.4367, 0.0228, 0.4955], ["O", 0.8868, 0.9212, 0.9615], ["Dy", 0.5578, 0.8821, 0.5528], ["B", 0.5449, 0.7488, 0.2246], ["O", 0.2378, 0.8899, 0.0042], ["O", 0.2289, 0.1522, 0.8887], ["B", 0.9327, 0.2314, 0.5543], ["O", 0.1101, 0.6027, 0.1544], ["O", 0.4246, 0.4761, 0.0705], ["O", 0.805, 0.5322, 0.7526], ["O", 0.3077, 0.6668, 0.3701], ["O", 0.4152, 0.5097, 0.5322], ["B", 0.8303, 0.4239, 0.2867], ["Dy", 0.0688, 0.4431, 0.6147], ["O", 0.8141, 0.2821, 0.8233], ["O", 0.8716, 0.2885, 0.6371], ["O", 0.565, 0.6476, 0.1787], ["B", 0.7022, 0.7874, 0.3493], ["O", 0.3642, 0.2451, 0.7713], ["O", 0.8405, 0.9827, 0.3996], ["B", 0.6822, 0.1567, 0.0752], ["Dy", 0.061, 0.2651, 0.3199], ["Dy", 0.9255, 0.4548, 0.8909], ["O", 0.7568, 0.1057, 0.1382], ["O", 0.5829, 0.5225, 0.4379], ["O", 0.1823, 0.1887, 0.1824], ["O", 0.571, 0.7705, 0.9804], ["O", 0.0136, 0.0357, 0.0382], ["O", 0.9266, 0.6323, 0.2041]]}, "run_times": ["r²SCAN and HSE06 on the channel's crystal in our DFT code (8 atoms): 8 s on 16 vCPUs (Intel Xeon).", "melt, quench and vibrations of the glass with PET-MAD, 6 runs (125 atoms): 2,394 to 2,657 s each on 4 vCPUs (AMD EPYC).", "r²SCAN relaxation of the glass in our DFT code, 6 runs (125 atoms): 428 to 557 s each on 16 vCPUs (AMD EPYC, Intel Xeon).", "levels of the glass in our DFT code, once with HSE06 and twice with dielectric-dependent PBE0, 6 runs (125 atoms): 253 to 632 s each on 16 vCPUs (AMD EPYC, Intel Xeon).", "melt and quench of the insulator on the channel with PET-MAD, 10 runs (295 atoms): 1,075 to 2,042 s each on 16 vCPUs (AMD EPYC, Intel Xeon).", "r²SCAN relaxation of the stack in our DFT code, 10 runs (391 atoms): 254 to 559 s each on 16 vCPUs (AMD EPYC, Intel Xeon)."]}